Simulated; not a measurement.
{"formula": "SrPd4P2", "space_group": "P4_2/mnm", "property": "plasma frequency and Fermi velocity", "method": {"name": "r²SCAN", "program": "The DFT code and BoltzTraP2 26.3.1", "known_error": "In our tests on 28 metals, its plasma frequencies missed the measured ones by 13% in the median and were mostly too high, most of all in the magnets Fe and FeSn, at 1.7 and 2.6 times the measured."}, "notes": ["BoltzTraP2 interpolated the bands from 588 irreducible k-points. The sums over the Fermi surface are at 300 K, without spin–orbit coupling. The plasma frequency is Drude's, unscreened. All electrons are taken to have one mean free path λ, which isn't calculated. Correlations that make electrons heavier are left out."], "caution": "The crystal's structure or ground state is in some doubt; see the notes after the results.", "structure": {"cell": {"a": 7.953, "c": 3.71}, "sites": [["Sr", "2a", 0, 0, 0], ["Pd", "8i", 0.1655, 0.5891, 0], ["P", "4f", 0.276, 0.276, 0]], "relaxed_in": "r²SCAN", "starting_structure": "a calculated one from the Alexandria database"}, "values": {"plasma_frequency_eV": 3.54, "rms_fermi_velocity_1e5_m_per_s": 4.1, "resistivity_times_mean_free_path_1e-16_ohm_m2": 17.9, "lowest_plasma_frequency_eV": 3.01, "highest_plasma_frequency_eV": 4.42, "resistivity_times_mean_free_path_along_best_axis_1e-16_ohm_m2": 12.3, "resistivity_times_mean_free_path_along_worst_axis_1e-16_ohm_m2": 23.2}, "ground_state": {"method": "r²SCAN", "program": "dft", "energy_above_hull_meV_per_atom": 47, "magnetic_order": "none"}, "notes_on_the_results": {"notes": ["The plasma frequency is 3.01 eV in the ab plane and 4.42 along c, with a root mean square of 3.54. On their own k-mesh, these sums have 0.48 states per eV and atom at the Fermi level.", "The resistivity times λ is 23.2 × 10⁻¹⁶ Ω m² in the ab plane and 12.3 along c, with a harmonic mean of 17.9.", "The remaining notes are on the crystal's structure and ground state.", "The crystal lies 47 meV per atom above another structure of this formula, one built by analogy with a form of CePt₄P₂, in space group Pnma."]}, "run_times": {"this_property": ["r²SCAN single point with band energies, 7 runs (14 atoms, 192 k-points): from 8 s (bands at 48 k-points) to 28 s (bands at 588 k-points) on 16 vCPUs (AMD EPYC), summing to 2.1 min.", "BoltzTraP2, band interpolation and Boltzmann transport, 4 runs (14 atoms, 8 bands): from 3 s (48 irreducible k-points) to 5 s (588 irreducible k-points) on 4 vCPUs (AMD EPYC), summing to 15 s.", "Together these used 34 vCPU-minutes."]}}